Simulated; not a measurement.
{"formula": "C20H40Cl2CoN8O6", "space_group": "P-1", "property": "orbital make-up of the electronic states", "method": {"name": "r²SCAN+rVV10, with Löwdin's projections of the states", "program": "our DFT code", "known_error": "In our tests on 61 crystals, our DFT code and VASP agreed within 0.05 eV on a centre and 1 point on a share nine times in ten, but another choice of orbitals often changes a share by 10 to 60% of itself, and typically moves a centre by 0.1 eV, or by 0.3 for an early metal's d and 0.7 for a metal's p."}, "notes": ["Our DFT code projects the states on free atoms' orbitals, made orthogonal by Löwdin's method, and our own script averages over energy, so counts and shares are approximate.", "A shell's centre is the mean energy of the middle 80% of its filled states, over all its element's atoms, and its marks are the means around their 10% and 90% points. Its count includes its share of the bonds, so a formally empty shell has one too.", "Energies are from the valence-band top, and states are counted down to −12 eV. A shell may have gaps between its marks, so its centre is a mean and needn't be a level. Weight in a distant band can pull a mark far out, and the centre too.", "The shares of the highest filled and the lowest empty state are means over any states that are degenerate with them. Those within 0.3 eV can differ, since a flatter band nearby can outweigh that state.", "The rest of the states lies in shells that aren't named, such as most elements' outer s, or in no orbital, as between the atoms. Most metals' empty p shells aren't projected on, so their neighbours' counts and shares take in part of that weight.", "The remaining notes are on the crystal's structure and ground state.", "Without a U, the gap in r²SCAN+rVV10 of a compound with moments on an open d shell can be several times too narrow.", "r²SCAN+rVV10 can choose the wrong magnetic order, or give one to a crystal that really has none."], "caution": "Some of these results are doubtful; see the notes after them.", "structure": {"cell": {"a": 7.763, "b": 9.813, "c": 10.168, "alpha": 115.2, "beta": 90.61, "gamma": 95.24}, "sites": [["N", "2i", 0.0724, 0.033, 0.2123], ["N", "2i", 0.1773, 0.9941, 0.394], ["N", "2i", 0.2362, 0.9199, 0.9133], ["N", "2i", 0.4273, 0.7667, 0.7919], ["H", "2i", 0.0172, 0.4516, 0.7614], ["H", "2i", 0.0442, 0.2693, 0.3366], ["H", "2i", 0.085, 0.3233, 0.1281], ["H", "2i", 0.1391, 0.2552, 0.9678], ["H", "2i", 0.1427, 0.8146, 0.1797], ["H", "2i", 0.1819, 0.5525, 0.2303], ["H", "2i", 0.1774, 0.2185, 0.5644], ["H", "2i", 0.2128, 0.6872, 0.879], ["H", "2i", 0.197, 0.8004, 0.4241], ["H", "2i", 0.2251, 0.9714, 0.5843], ["H", "2i", 0.3161, 0.5454, 0.0433], ["H", "2i", 0.3203, 0.5573, 0.524], ["H", "2i", 0.3575, 0.1175, 0.8968], ["H", "2i", 0.3571, 0.352, 0.2682], ["H", "2i", 0.4035, 0.0763, 0.2535], ["H", "2i", 0.4655, 0.6312, 0.1592], ["H", "2i", 0.4507, 0.5428, 0.7442], ["H", "2i", 0.4815, 0.8786, 0.3422], ["H", "2i", 0.5128, 0.6606, 0.5124], ["H", "2i", 0.4981, 0.8431, 0.4963], ["Co", "1a", 0, 0, 0], ["C", "2i", 0.0847, 0.1669, 0.3364], ["C", "2i", 0.1294, 0.9313, 0.2507], ["C", "2i", 0.1505, 0.1446, 0.4502], ["C", "2i", 0.2572, 0.917, 0.4704], ["C", "2i", 0.2807, 0.7804, 0.8647], ["C", "2i", 0.3601, 0.999, 0.8697], ["C", "2i", 0.4525, 0.9217, 0.4572], ["C", "2i", 0.4612, 0.5729, 0.5451], ["C", "2i", 0.4791, 0.905, 0.7942], ["C", "2i", 0.503, 0.6269, 0.7074], ["O", "2i", 0.0819, 0.5057, 0.2605], ["O", "2i", 0.0995, 0.2263, 0.0441], ["O", "2i", 0.34, 0.622, 0.1436], ["Cl", "2i", 0.243, 0.3645, 0.8322]], "relaxed_in": "r²SCAN+rVV10", "starting_structure": "a measured one from the Crystallography Open Database"}, "values": {"filled_shells": {"N 2p": {"electrons_per_atom": 3.3, "centre_eV": -5.89, "lower_mark_eV": -10.9, "upper_mark_eV": -2.5}, "H 1s": {"electrons_per_atom": 0.6, "centre_eV": -7.23, "lower_mark_eV": -10.6, "upper_mark_eV": -4.2}, "Co 3d": {"electrons_per_atom": 7.2, "centre_eV": -1.79, "lower_mark_eV": -5.0, "upper_mark_eV": -0.1}, "C 2p": {"electrons_per_atom": 2.8, "centre_eV": -6.21, "lower_mark_eV": -10.5, "upper_mark_eV": -2.0}, "O 2p": {"electrons_per_atom": 5.0, "centre_eV": -5.55, "lower_mark_eV": -9.1, "upper_mark_eV": -3.1}, "Cl 3p": {"electrons_per_atom": 5.7, "centre_eV": -2.64, "lower_mark_eV": -3.4, "upper_mark_eV": -2.5}}, "shares_within_0.3_eV_of_the_valence_band_top_percent": {"Co 3d": 78, "N 2p": 12, "C 2p": 3, "O 2p": 1, "H 1s": 1, "the rest": 5}, "shares_within_0.3_eV_of_the_conduction_band_bottom_percent": {"Co 3d": 89, "C 2p": 6, "N 2p": 2, "O 2p": 2, "the rest": 1}, "shares_of_the_highest_filled_state_percent": {"Co 3d": 90, "C 2p": 5, "N 2p": 2, "O 2p": 2, "the rest": 1}, "shares_of_the_lowest_empty_state_percent": {"Co 3d": 88, "C 2p": 7, "N 2p": 2, "O 2p": 2, "the rest": 2}, "other_spins_edge_below_the_valence_band_top_eV": 0.24, "other_spins_edge_above_the_conduction_band_bottom_eV": 1.77, "top_and_bottom_have_opposite_spins": false}, "ground_state": {"method": "r²SCAN+rVV10", "program": "our DFT code", "energy_above_hull_meV_per_atom": 134, "magnetic_order": "ferromagnetic", "kind_of_order_is_decided_in_this_method": false}, "notes_on_the_results": {"notes": ["What a shell has below the lowest energy that is counted, as in the 2s bands of N, O and F, is left out, so its count can be short. That limit may run through a band here, so the marks and centres of N 2p, H 1s and C 2p may depend on it.", "The remaining notes are on the crystal's structure and ground state.", "Its volume ends 5% smaller than in the measured structure from which it began. The calculation leaves out thermal and zero-point expansion.", "The magnetic order is undecided, since the lowest states are too close to rank with confidence. The spins lie 7.8 Å or more apart and hardly couple, so they would be paramagnetic at all but the lowest temperatures."]}, "run_times": {"this_property": ["Our DFT code, r²SCAN+rVV10 single point with density of states (77 atoms, 36 k-points, 294-point k-mesh for the density of states, spin-polarised): 9.5 min on 16 vCPUs (AMD EPYC)."]}}